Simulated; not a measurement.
{"subject": "Diffusion of one Au adatom on Pt(111) under 1.5% of biaxial tension", "series": ["Adatoms on Pt(111) under 1.5% of biaxial tension, in which the adatom changes", "Au adatoms on Pt(111), under strain, in which the biaxial strain changes"], "substrate": "The cell has Pt₆₄ and one adatom, in 11.25 × 11.25 Å at 60°, and is 22.3 Å high. It was cut from the fcc crystal (a = 3.918 Å in PBEsol), with close-packed rows along x, and its lowest 32 atoms are held. The clean slab was relaxed in each semilocal method, also from one random shake, which found nothing lower by over 0.02 eV. No other reconstruction was tried, whatever the real face does.", "method": {"PBEsol": "Plane-wave PAW in the DFT code, with a cutoff of 420 eV (the middle of a smooth one), 3 × 3 k-points centred on Γ, Gaussian smearing of 0.15 eV extrapolated to zero, and a dipole correction. Sites and saddles were run without spin, unless a test of each found a lower magnetic state. Each site and saddle is converged to 0.03 eV/Å on DFT's own forces, and each saddle's DFT curvature along its path is negative or nearly zero, unless a doubt says otherwise. Forces had an SCF tolerance of 1e-6 eV an atom, which is looser than the default. Each energy had the default, and the program's search for lower electronic states. In a magnetic slab that search keeps the order of the slab's moments.", "r²SCAN+rVV10": "Converged in the same way at its own lattice constant (+0.2%), with a cutoff of 570 eV. Its points began at PBEsol's, and it had no search of its own for other sites or paths.", "RPBE": "Converged in the same way at its own lattice constant (+1.9%), with a cutoff of 420 eV. Its points began at PBEsol's, and it had no search of its own for other sites or paths.", "search": "The learned potential PET-MAD-S v1.6.0 and then PET-OMAD-S v1.0.0, corrected to this case's 11 PBEsol points, proposed the structures. From 6 unlike places it found 2 sites and traced 2 paths between sites, and 4 exchanges with one surface atom, of which DFT followed the lowest if it came within about 0.6 eV of the hops. Every energy here is DFT's, but which sites a saddle joins, and the stability of each point in other directions, rest on that corrected potential. An exchange that DFT didn't follow can still end far below the adatom's lowest site.", "left_out": "The energies have no zero-point or thermal part, and no spin–orbit coupling. The cell is neutral, and the surface has no defects but those named."}, "known_errors": ["No measurement on a strained, capped, alloyed or partly covered metal was compared. Against 87 measured barriers on flat faces, mostly of metals, r²SCAN+rVV10's median error is 26% (0.08 eV), more often too high than too low, which misses our mark of 20%. Between cases that share an adatom or a substrate and differ by over 0.1 eV, it has the right order in 169 of 186 pairs, with a mean error of 47% of the mean difference. The measurements have errors too, and those of different laboratories sometimes differ severalfold. On the 67 that all three have, the median errors are 25% in r²SCAN+rVV10, 26% in PBEsol and 19% in RPBE.", "Against 26 measured adsorption energies of metal atoms, nearly all on metals, r²SCAN+rVV10's median error is 26% (0.53 eV; always guessing the measured median gives 15%), and it binds too strongly in 21. That misses our mark of 10%.", "A harder search from other starts, begun on another potential, was made for 24 random cases of this sort. It changed none of 31 barriers by over 0.03 eV, and 2 more had a value in only one of the searches. Rearranged structures are only met by chance, and it met one over 0.1 eV below the usual search's lowest in 1 of those cases. In one its lowest site was 1.6 eV (20%) higher.", "In 15 random cases on flat metals, two more layers with a finer k-mesh and more vacuum changed barriers by a mean of 0.01 eV (2% of their mean size) and at most 0.03 eV, and adsorption energies by a mean of 0.04 eV (1% or less of their mean size) and at most 0.14 eV. In 1 case the larger cell gave no barrier. In one more the two cells' lowest sites were unlike structures, 2.8 eV apart.", "In 11 random cases on flat metals, a wider cell changed barriers by a mean of 0.01 eV (3% of their mean size) and at most 0.07 eV, and adsorption energies by a mean of 0.04 eV (1% of their mean size) and at most 0.11 eV. In one more the two cells' lowest sites were unlike structures, 1.1 eV apart."], "meanings": "An adsorption energy is from the clean slab and the free atom, and is negative where the atom binds. A barrier for hopping is the highest saddle on the lowest route that was found from the adatom's lowest site to a copy of it, less that site's energy. A structure counts as rearranged, and not as a site, if an atom of the slab has left its place, or if the adatom lies over 2 Å below where it would touch the slab from above (by covalent radii).", "doubts": ["Some of these results are doubtful; see the notes after them."], "energies_eV": {"barrier for hopping, in the easiest direction": {"PBEsol": 0.236, "r²SCAN+rVV10": 0.232, "RPBE": 0.195}, "adsorption energy": {"PBEsol": -3.344, "r²SCAN+rVV10": -3.451, "RPBE": -2.425}}, "agreement_between_methods": ["The barrier for hopping spans 0.041 eV among these 3 methods, or 19% of their mean size.", "The adsorption energy spans 1.026 eV among these 3 methods, or 33% of their mean size.", "They agree on the sign of each energy that more than one of them gives."], "rates_per_second": {"about": "At 25, 100, 250 and 400 °C, for crossing one copy of that saddle from the site that its barrier counts from, by transition-state theory with no tunnelling or recrossing. Every method takes PBEsol's prefactors, which treat the adatom alone, on a held slab, as a quantum harmonic oscillator. The prefactors haven't been checked against measurements, and an error of 0.1 eV in a barrier changes a rate 49-fold at 25 °C and 5.6-fold at 400 °C.", "hopping, in the easiest direction": {"prefactor": "1.6e12, 1.6e12, 1.6e12, 1.6e12 (from vibrations of 2.0, 2.0 and 3.7 THz at the site, and 2.4 and 3.7 THz across the saddle)", "PBEsol": "1.6e8, 1.0e9, 8.4e9, 2.7e10", "r²SCAN+rVV10": "1.9e8, 1.2e9, 9.2e9, 2.9e10", "RPBE": "8.0e8, 3.7e9, 2.1e10, 5.5e10", "fastest_over_slowest": "4.9, 3.6, 2.5, 2"}}, "routes_in_PBEsol": {"barrier for hopping, in the easiest direction": "Routes of this height span the whole plane. On the corrected potential one of them has 2 moves, of 1.6 and 1.6 Å, and advances by (2.8, 0.0) Å."}, "sites_and_saddles_in_PBEsol": {"lowest site": {"place": "an fcc hollow (above no atom of the second layer)", "nearest_neighbours_A": "3 Pt at 2.64", "height_over_the_clean_slab's_outermost_atom_A": 1.99, "most_displaced_atom_of_the_slab": "Pt, by 0.12 Å", "adatom's_Bader_charge_e": 0.0, "adatom's_Hirshfeld_moment_muB": 0.0, "change_in_the_work_function_eV": -0.39, "atoms_around_the_adatom_A": "Au 0.00 0.00 0.00; Pt 1.51 -0.87 -1.99; Pt -1.51 -0.87 -1.99; Pt 0.00 1.74 -1.99; Pt 2.83 1.63 -1.99; Pt 0.00 -3.27 -1.99; Pt -2.83 1.63 -1.99"}, "saddle of the hop": {"energy_over_the_lowest_site_eV": 0.236, "place": "a bridge", "nearest_neighbours_A": "2 Pt at 2.59, 1 Pt at 3.05", "height_over_the_clean_slab's_outermost_atom_A": 2.04, "most_displaced_atom_of_the_slab": "Pt, by 0.14 Å", "adatom's_Bader_charge_e": 0.0, "adatom's_Hirshfeld_moment_muB": 0.0, "change_in_the_work_function_eV": -0.37, "adatom's_rough_share_of_the_motion_along_the_path": 0.95, "atoms_around_the_adatom_A": "Au 0.00 0.00 0.00; Pt -0.68 -1.39 -2.07; Pt 0.87 1.28 -2.07; Pt -1.99 1.15 -2.00; Pt 2.21 -1.28 -2.02; Pt -0.60 3.63 -2.05; Pt -3.45 -1.29 -2.05"}, "other site 1": {"energy_over_the_lowest_site_eV": 0.148, "place": "an hcp hollow (above an atom of the second layer)", "nearest_neighbours_A": "3 Pt at 2.66", "height_over_the_clean_slab's_outermost_atom_A": 2.05, "most_displaced_atom_of_the_slab": "Pt, by 0.08 Å", "adatom's_Bader_charge_e": 0.01, "adatom's_Hirshfeld_moment_muB": 0.0, "change_in_the_work_function_eV": -0.37, "atoms_around_the_adatom_A": "Au 0.00 0.00 0.00; Pt -1.47 0.85 -2.04; Pt 0.00 -1.70 -2.04; Pt 1.48 0.85 -2.04; Pt -2.83 -1.64 -2.06; Pt 0.00 3.27 -2.06; Pt 2.83 -1.64 -2.06"}}, "clean_surface": {"work_function_eV": {"PBEsol": 5.78, "r²SCAN+rVV10": 5.76, "RPBE": 5.51}, "top_layer's_d_band_centre_from_the_Fermi_level_eV": {"PBEsol": {"Pt": -2.26}}, "largest_Hirshfeld_moment_of_an_atom_muB": {"PBEsol": 0.0, "r²SCAN+rVV10": 0.37, "RPBE": 0.0}}, "free_atom": {"moment_muB": {"PBEsol": 1.0, "r²SCAN+rVV10": 1.0, "RPBE": 1.0}}, "notes_on_the_results": {"doubts": ["For the other site 1 and clean slab, the program warned in RPBE that it couldn't rule out a lower magnetic state.", "The clean slab is magnetic in r²SCAN+rVV10 (up to 0.37 μB on an atom), but not in PBEsol and RPBE. That magnetism may be an error of the functional, which its values then carry."]}, "run_times": ["r²SCAN+rVV10 relaxation of a bulk metal in the DFT code (1 atoms): 10 s on 8 vCPUs (AMD EPYC).", "r²SCAN+rVV10 relaxation of a clean slab (64 atoms): 1,357 s on 16 vCPUs (AMD EPYC).", "PBEsol relaxation of a bulk metal in the DFT code (1 atoms): 7 s on 8 vCPUs (AMD EPYC).", "PBEsol relaxation of a clean slab, 2 runs (64 atoms): 146 to 614 s each on 16 vCPUs (Intel Xeon).", "search for sites and paths on the learned potential PET-MAD-S v1.6.0 (65 atoms): 215 s on 8 vCPUs (AMD EPYC).", "PBEsol single points that steer the search in the DFT code, 2 runs (65 atoms): 9 to 15 s each on one H100.", "search for sites and paths on the learned potential PET-OMAD-S v1.0.0, corrected to the DFT points so far, 2 runs (65 atoms): 97 to 155 s each on 8 vCPUs (AMD EPYC).", "PBEsol points that settle a minimum, and its search for lower states, in the DFT code, 2 runs (65 atoms): 38 to 40 s each on one H100.", "PBEsol points that settle a saddle, and its search for lower states, in the DFT code (65 atoms): 29 s on one H100.", "PBEsol single point of a clean slab, with the search for lower states, in the DFT code (64 atoms): 325 s on 16 vCPUs (Intel Xeon).", "PBEsol states of a free atom in the DFT code (1 atoms): 10 s on 8 vCPUs (AMD EPYC).", "PBEsol single points for the adatom's vibrations in the DFT code, 2 runs (65 atoms): 18 to 25 s each on one H100.", "r²SCAN+rVV10 single point of a clean slab, with the search for lower states, in the DFT code (64 atoms): 622 s on 16 vCPUs (Intel Xeon).", "r²SCAN+rVV10 states of a free atom in the DFT code (1 atoms): 41 s on 8 vCPUs (AMD EPYC).", "r²SCAN+rVV10 points that settle a minimum, and its search for lower states, in the DFT code, 2 runs (65 atoms): 47 to 49 s each on one H100.", "r²SCAN+rVV10 points that settle a saddle, and its search for lower states, in the DFT code (65 atoms): 45 s on one H100.", "RPBE relaxation of a bulk metal in the DFT code (1 atoms): 8 s on 8 vCPUs (AMD EPYC).", "RPBE relaxation of a clean slab, 2 runs (64 atoms): 55 to 2,091 s each on 16 vCPUs (AMD EPYC, Intel Xeon).", "RPBE single point of a clean slab, with the search for lower states, in the DFT code (64 atoms): 738 s on 16 vCPUs (AMD EPYC).", "RPBE states of a free atom in the DFT code (1 atoms): 9 s on 8 vCPUs (AMD EPYC).", "RPBE points that settle a minimum, and its search for lower states, in the DFT code, 2 runs (65 atoms): 28 to 61 s each on one H100.", "RPBE points that settle a saddle, and its search for lower states, in the DFT code (65 atoms): 33 s on one H100."]}